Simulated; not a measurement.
{"formula": "RhPt2Cu", "space_group": "R-3m", "property": "Bader charges", "method": {"name": "r²SCAN, with Bader's analysis of the density", "program": "our DFT code", "known_error": "In our tests on over 100 crystals, our DFT code's and VASP's mean charges of an element differed by 0.01 e in the median, and by about 0.3 e at most, in perchlorates, where our DFT code's match a calculation with all the electrons."}, "notes": ["A Bader charge is not an oxidation state: in a salt it's usually smaller, and in an alloy it also counts how the atoms share the space.", "Our own script averages the atoms' charges, and gives any maximum of the density on a bond between two like atoms of a non-metal or metalloid to those atoms.", "Electrons between the atoms, as in an electride, count as an atom's unless the density has a maximum there.", "The values leave out spin–orbit coupling.", "The remaining notes are on the crystal's structure and ground state.", "The magnetic orders were compared without spin–orbit coupling, which is strong on Rh, and can change which is lowest."], "caution": "The crystal's structure or ground state is in some doubt; see the notes after the results.", "structure": {"cell": {"a": 2.724, "c": 26.338}, "sites": [["Rh", "3a", 0, 0, 0], ["Pt", "6c", 0, 0, 0.2471], ["Cu", "3b", 0, 0, 0.5]], "relaxed_in": "r²SCAN", "starting_structure": "a calculated one from the Alexandria database"}, "values": {"mean_charges_e": {"Rh": 0.15, "Pt": -0.24, "Cu": 0.34}, "mean_basin_volumes_Å3": {"Rh": 13.8, "Pt": 15.9, "Cu": 10.8}}, "ground_state": {"method": "r²SCAN", "program": "our DFT code", "energy_above_hull_meV_per_atom": 48, "magnetic_order": "ferromagnetic"}, "notes_on_the_results": {"notes": ["The remaining notes are on the crystal's structure and ground state.", "The crystal lies 48 meV per atom above another structure of this formula, one from Alexandria in space group Cmmm.", "DFT often gives a metal weak moments that the real one lacks, so this one's may not be real."]}, "run_times": {"this_property": ["Our DFT code, r²SCAN single point with Bader charges (4 atoms, 3,456 k-points, spin-polarised): 1.8 min on 4 vCPUs (Intel Xeon)."]}}